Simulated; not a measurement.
{"formula": "NiRuP4", "space_group": "P2/m", "property": "relaxed structure and formation energy", "method": {"name": "r²SCAN", "program": "dft", "known_error": "On compounds other than oxides and halides in our tests, it missed measured formation enthalpies by 0.06 eV per atom and volumes by 1.6% on average. Its competing phases and elements may have used any of our builds. Put on one zero, their energies agreed within 0.13 meV per atom in nine of ten, but about one magnetic run in fifty ended in another state."}, "notes": ["A learned potential took the relaxation's first steps, and DFT finished it. No distortion of lower symmetry was looked for, except any that an order of spins or orbitals brings, so the crystal may be unstable against one.", "The hull is built from a list of measured and predicted phases of these elements, in the same method. Most of those were relaxed by a learned potential and then loosely by DFT, which in a few left the potential's cell as it was.", "In our tests the cohesive energies of 22 transition metals missed by 0.4 eV per atom on average, and a compound carries its elements' errors in proportion.", "The states at the Fermi level are averaged over about 0.1 eV.", "A label such as P1 counts that element's sites, in the structure's order.", "The formation energy is relative to ferromagnetic fcc Ni, hcp Ru and black P (measured enthalpies usually start from red P or else from white P, which lies higher).", "Our list of phases has no other structure of this formula, so none was compared."], "caution": "Some of these results are doubtful; see the notes after them.", "values": {"formation_energy_eV_per_atom": -0.501, "energy_above_hull_meV_per_atom": 65, "cohesive_energy_eV_per_atom": 4.58, "band_gap_eV": 0.0, "states_at_fermi_level_per_eV_per_atom": 0.31, "unenhanced_sommerfeld_coefficient_mJ_per_K2_per_mol_of_atoms": 0.73, "density_g_per_cm3": 5.49, "volume_Å3_per_atom": 14.29, "magnetic_order": "ferromagnetic", "kind_of_order_is_decided_in_this_method": true, "net_moment_μB_per_formula_unit": 0.28, "dimensions_of_bonding": 3, "is_polar": false, "nearest_neighbours_Å": {"P–P": 2.19, "Ni–P": 2.26, "Ru–P": 2.34}, "neighbours": {"Ni": "6 P (2 at 2.26 and 4 at 2.29 Å) [NiP₆ octahedron, angles 85 to 95°]", "Ru": "6 P (2 at 2.34 and 4 at 2.36 Å) and 2 Ru at 3.10 Å [RuP₆ octahedron, angles 82 to 98°]", "P1": "1 P at 2.19 Å, 1 Ni at 2.26 Å and 2 Ru at 2.36 Å", "P2": "1 P at 2.23 Å, 2 Ni at 2.29 Å and 1 Ru at 2.34 Å"}, "shortest_distances_of_other_pairs_Å": {"Ni–Ni": 3.1}, "lowest_mixture_of_other_formulas": [{"formula": "RuP3", "space_group": "P-1", "share_of_atoms": 0.667, "formation_energy_eV_per_atom": -0.606, "structure_is_from": "the Materials Project"}, {"formula": "Ni5P4", "space_group": "P6_3mc", "share_of_atoms": 0.25, "formation_energy_eV_per_atom": -0.504, "structure_is_from": "the Materials Project"}, {"formula": "NiP2", "space_group": "Pnnm", "share_of_atoms": 0.083, "formation_energy_eV_per_atom": -0.436, "structure_is_by_analogy": true}], "energy_above_that_mixture_meV_per_atom": 65}, "structure": {"cell": {"a": 4.844, "b": 3.1, "c": 5.71, "beta": 90.04}, "sites": [["Ni", "1a", 0, 0, 0], ["Ru", "1h", 0.5, 0.5, 0.5], ["P", "2m", 0.1663, 0, 0.6303], ["P", "2n", 0.3187, 0.5, 0.1198]], "relaxed_in": "r²SCAN", "before_relaxation": {"source": "a guess, made by putting other elements into a structure that a learned potential had relaxed, and scaling its cell", "space_group": "P2/m", "cell": {"a": 4.998, "b": 2.922, "c": 5.745, "beta": 90.19}, "sites": [["Ni", "1a", 0, 0, 0], ["Ru", "1h", 0.5, 0.5, 0.5], ["P", "2m", 0.172, 0, 0.6381], ["P", "2n", 0.3164, 0.5, 0.1292]]}}, "notes_on_the_results": {"notes": ["Through its 6 P, Ni shares edges with 2 Ni, and corners with 8 Ru. Through its 6 P, Ru shares edges with 2 Ru, and corners with 8 Ni.", "DFT often gives a metal weak moments that the real one lacks, so this one's may not be real."]}, "run_times": {"relaxation_and_ground_state": ["The learned potential PET-OMat, first guess at the structure, which DFT may not use (6 atoms): 9 s on 4 vCPUs (AMD EPYC).", "r²SCAN single point, 6 runs (6 atoms): from 8 s (96 k-points, spin-polarised) to 13 s (384 k-points, spin-polarised, light settings) on 4 vCPUs (AMD EPYC), summing to 65 s.", "r²SCAN single point, 10 runs (spin-polarised): from 7 s (12 atoms, 180 k-points, light settings) to 42 s (12 atoms, 462 k-points) on 16 vCPUs, summing to 2.1 min.", "r²SCAN relaxation (6 atoms, 450 k-points, spin-polarised, 9 steps): 20 s on 16 vCPUs (AMD EPYC).", "r²SCAN single point with band energies (6 atoms, 924 k-points, bands at 669 k-points, spin-polarised): 15 s on 16 vCPUs (Intel Xeon).", "Together these used 48 vCPU-minutes."]}}